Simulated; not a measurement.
{"formula": "Hf2ZrIn", "space_group": "P4/mmm", "property": "orbital make-up of the electronic states", "method": {"name": "r²SCAN, with Löwdin's projections of the states", "program": "our DFT code", "known_error": "In our tests on 61 crystals, our DFT code and VASP agreed within 0.05 eV on a centre and 1 point on a share nine times in ten, but another choice of orbitals often changes a share by 10 to 60% of itself, and typically moves a centre by 0.1 eV, or by 0.3 for an early metal's d and 0.7 for a metal's p."}, "notes": ["Our DFT code projects the states on free atoms' orbitals, made orthogonal by Löwdin's method, and our own script averages over energy, so counts and shares are approximate.", "A shell's centre is the mean energy of the middle 80% of its filled states, over all its element's atoms, and its marks are the means around their 10% and 90% points. Its count includes its share of the bonds, so a formally empty shell has one too.", "Energies are from the Fermi level, and states are counted down to −17 eV. A shell may have gaps between its marks, so its centre is a mean and needn't be a level. Weight in a distant band can pull a mark far out, and the centre too.", "Densities of states are of both spins, and are converged to about 5%, except beside narrow peaks and in dips. Those at the Fermi level are averaged over about 0.1 eV, so beside a steep edge they take in its tail.", "The rest of the states lies in shells that aren't named, such as most elements' outer s, or in no orbital, as between the atoms. Most metals' empty p shells aren't projected on, so their neighbours' counts and shares take in part of that weight.", "These states are calculated without spin–orbit coupling, which would split Hf 5d and In 5p."], "values": {"filled_shells": {"Hf 5d": {"electrons_per_atom": 3.0, "centre_eV": -1.54, "lower_mark_eV": -4.2, "upper_mark_eV": -0.3}, "Zr 4d": {"electrons_per_atom": 3.1, "centre_eV": -1.53, "lower_mark_eV": -4.0, "upper_mark_eV": -0.3}, "In 5s": {"electrons_per_atom": 1.1, "centre_eV": -6.47, "lower_mark_eV": -7.6, "upper_mark_eV": -4.2}, "In 5p": {"electrons_per_atom": 2.5, "centre_eV": -2.61, "lower_mark_eV": -4.7, "upper_mark_eV": -1.1}}, "states_at_the_fermi_level_per_eV_per_atom": 0.75, "mean_states_per_eV_per_atom_in_ranges_from_the_fermi_level": {"−1.5 to 0 eV": 0.87, "−0.3 to 0 eV": 0.91, "0 to 0.3 eV": 0.58, "0 to 1.5 eV": 0.84}, "shares_at_the_fermi_level_percent": {"Hf 5d": 53, "Zr 4d": 30, "In 5p": 7, "In 5s": 1, "the rest": 10}, "states_at_the_fermi_level_per_eV_per_atom_of_its_element": {"Hf 5d": 0.8, "Zr 4d": 0.9, "In 5s": 0.015, "In 5p": 0.21}}, "structure": {"cell": {"a": 4.425, "c": 4.444}, "sites": [["Hf", "2e", 0, 0.5, 0.5], ["Zr", "1a", 0, 0, 0], ["In", "1c", 0.5, 0.5, 0]], "relaxed_in": "r²SCAN", "starting_structure": "a calculated one from the Open Quantum Materials Database"}, "ground_state": {"method": "r²SCAN", "program": "our DFT code", "energy_above_hull_meV_per_atom": 6, "magnetic_order": "none"}, "notes_on_the_results": {"notes": ["Within 1.5 eV of the Fermi level the density of states, per eV and atom and averaged over about 0.1 eV, is highest (1.58) at +0.75 eV. It stays above half of that from +0.33 to +1.03 eV. Within 1.5 eV of the Fermi level it is lowest (0.12) at the upper end of that range."]}, "run_times": {"this_property": ["Our DFT code, r²SCAN single point with density of states (4 atoms, 8×8×8 k-mesh, 15×15×15 k-mesh for the density of states): 24 s on 4 vCPUs (AMD EPYC)."]}}